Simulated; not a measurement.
{"formula": "GeSe", "space_group": "Pnma", "property": "a dopant's or impurity's charge states, levels and formation energy", "of": {"defect": "Rh on Ge's site"}, "series": ["Guests on Ge's site in GeSe (Pnma)", "Rh on Ge's site in different crystals"], "results": {"r²SCAN+rVV10": {"method": {"name": "r²SCAN+rVV10 supercell at one k-point, searched from several starting structures in PBEsol, corrected for its size, and set against HSE06's band edges", "program": "VASP 6.6.1 for the supercells and the alignment of the band edges, and our DFT code for the host's permittivities, gap in HSE06 and competing phases, with our own scripts for the search, the relaxations and the size correction", "known_error": "As it's run here, against 33 measured levels of 4d and 5d metals on a site (21 in Si or Ge), this method was 0.18 eV off on average, or 14% of the gap (35% at worst), and mostly too high, where guessing mid-gap is 26% off. Any that it didn't find in the gap (5) count as at its edge. That passed our mark. The tests of the method as it's run here weren't blind: the calculation, and our rules for which values count, were refined after results on those cases had been seen, though nothing was fitted to them. Formation energies were checked only for 8 interstitial 3d metals in Si, and were 0.43 eV (16%) from measured ones on average, and mostly too low.", "formation_energies": "They are VASP's, and aren't shifted to our DFT code's, since no repeat in that code gave one. Only one of the host's elements is set by our DFT code's formation energy of the host. VASP's PAW files here are lighter, and on 247 binary compounds such files' formation energies differed from our DFT code's by 2% on average, but by up to 0.6 eV an ion in oxides."}, "values": {"stable_charges": null, "transition_levels": null, "formation_energy_with_fermi_level_at_valence_band_top_eV": null, "formation_energy_with_fermi_level_in_mid_gap_eV": null}}, "HSE06": {"method": {"name": "HSE06 supercell at one k-point, with the atoms relaxed from where r²SCAN+rVV10 left them after a search in PBEsol, and corrected for its size", "program": "Our DFT code, after the semilocal runs in VASP 6.6.1, with our own scripts for the search, the relaxations and the size correction", "known_error": "As it's run here, against 33 measured levels of 4d and 5d metals on a site (21 in Si or Ge), this method was 0.12 eV off on average, or 10% of the gap (32% at worst), and mostly too high, where guessing mid-gap is 26% off. Any that it didn't find in the gap (6) count as at its edge. That passed our mark. The tests of the method as it's run here weren't blind: the calculation, and our rules for which values count, were refined after results on those cases had been seen, though nothing was fitted to them."}, "values": {"stable_charges": null, "transition_levels": null}}, "DD-RSH-CAM": {"method": {"name": "DD-RSH-CAM supercell at one k-point, with the atoms relaxed from where r²SCAN+rVV10 left them after a search in PBEsol, and corrected for its size", "program": "Our DFT code, after the semilocal runs in VASP 6.6.1, with our own scripts for the search, the relaxations and the size correction", "known_error": "As it's run here, against 31 measured levels of 4d and 5d metals on a site (21 in Si or Ge), this method was 0.17 eV off on average, or 13% of the gap (32% at worst), and mostly too high, where guessing mid-gap is 25% off. Any that it didn't find in the gap (6) count as at its edge. That passed our mark. It gave no value for 2 more. The tests of the method as it's run here weren't blind: the calculation, and our rules for which values count, were refined after results on those cases had been seen, though nothing was fitted to them."}, "values": {"stable_charges": null, "transition_levels": null}}}, "explaining_quantities": {"about": "These are for the first supercell, and the charges that came out stable, except those whose energy is only an estimate. Each functional relaxes from the last one's structure, and stops once it's predicted to gain under 8 meV more (16 in r²SCAN, after its first step), so distances may be a few hundredths of an Å off its own minimum, or still the last one's. One k-point can split bonds that should be equal, by as much as 6% for a soft centre in a narrow gap, and so a splitting of that size doesn't show a real distortion. A guest's move off its site may be false too. Orbitals are Kohn–Sham ones at the supercell's one k-point, which misses the band edges, and count from that functional's own valence-band top with no correction for the cell's charge, so they aren't transition levels. The nearest atoms needn't all be bonded.", "host_band_edges_on_r²SCAN+rVV10's_structure_with_the_mean_potentials_aligned": {"r²SCAN+rVV10": {"valence_band_top_eV": 0.0, "conduction_band_bottom_eV": 1.02}, "HSE06": {"valence_band_top_eV": -0.15, "conduction_band_bottom_eV": 1.21}}, "r²SCAN+rVV10": {"moments_and_shares": "within VASP's atomic spheres", "nearest_atoms_of_the_replaced_atom_Å": {"Se": [2.54, 2.55, 2.56]}, "by_charge": {"+1": {"is_settled": false, "nearest_atoms_Å": {"Se": [2.53, 2.54, 2.58], "Ge": [2.67, 2.68]}, "guest_off_its_site_Å": 1.0, "largest_move_of_a_host_atom_Å": 0.98, "the_cell's_moment_μB": 0, "highest_filled_orbital": {"percent_on_the_guest": 3}, "lowest_empty_orbital": {"eV": 0.4, "percent_on_the_guest": 42}}, "0": {"is_settled": false, "nearest_atoms_Å": {"Se": [2.55, 2.56, 2.61], "Ge": [2.64, 2.67]}, "guest_off_its_site_Å": 0.98, "largest_move_of_a_host_atom_Å": 0.97, "the_cell's_moment_μB": 1, "moment_on_the_guest_μB": 0.5, "highest_filled_orbital": {"eV": 0.12, "percent_on_the_guest": 36}, "lowest_empty_orbital": {"eV": 0.65, "percent_on_the_guest": 36}}}}, "HSE06": {"moments_and_shares": "Hirshfeld's and Voronoi's, in our DFT code", "nearest_atoms_of_the_replaced_atom_Å": {"Se": [2.53, 2.55, 2.56]}, "by_charge": {"+1": {"is_settled": false, "nearest_atoms_Å": {"Se": [2.54], "Ge": [2.68, 2.7]}, "guest_off_its_site_Å": 0.99, "largest_move_of_a_host_atom_Å": 0.99, "the_cell's_moment_μB": 0, "highest_filled_orbital": {"percent_on_the_guest": 2}, "lowest_empty_orbital": {"eV": 0.88, "percent_on_the_guest": 30}}, "0": {"is_settled": false, "nearest_atoms_Å": {"Se": [2.53, 2.6], "Ge": [2.72, 2.72]}, "guest_off_its_site_Å": 0.98, "largest_move_of_a_host_atom_Å": 1.0, "the_cell's_moment_μB": 1, "moment_on_the_guest_μB": 0.56, "highest_filled_orbital": {"eV": 0.03, "percent_on_the_guest": 20}, "lowest_empty_orbital": {"eV": 1.15, "percent_on_the_guest": 25}}}}, "DD-RSH-CAM": {"moments_and_shares": "Hirshfeld's and Voronoi's, in our DFT code", "nearest_atoms_of_the_replaced_atom_Å": {"Se": [2.54, 2.56, 2.56]}, "by_charge": {"+1": {"is_settled": false, "nearest_atoms_Å": {"Se": [2.54], "Ge": [2.69, 2.72]}, "guest_off_its_site_Å": 0.97, "largest_move_of_a_host_atom_Å": 0.98, "the_cell's_moment_μB": 0, "highest_filled_orbital": {"eV": -0.17, "percent_on_the_guest": 2}, "lowest_empty_orbital": {"eV": 0.92, "percent_on_the_guest": 30}}, "0": {"is_settled": false, "nearest_atoms_Å": {"Se": [2.53, 2.6], "Ge": [2.78, 2.79]}, "guest_off_its_site_Å": 0.94, "largest_move_of_a_host_atom_Å": 0.97, "the_cell's_moment_μB": 1, "moment_on_the_guest_μB": 0.72, "highest_filled_orbital": {"eV": -0.07, "percent_on_the_guest": 10}, "lowest_empty_orbital": {"eV": 1.12, "percent_on_the_guest": 24}}}}}, "structure": {"host": {"relaxed_in": "r²SCAN+rVV10", "relaxed_by": "our DFT code", "cell": {"a": 10.967, "b": 3.797, "c": 4.549}, "sites": [["Ge", "4c", 0.1245, 0.25, 0.1161], ["Se", "4c", 0.3517, 0.25, 0.9891]], "starting_structure": "a measured one from the Crystallography Open Database"}, "defect_in_r²SCAN+rVV10": {"supercell_vectors_Å": [[0.0, -3.797, -9.098], [0.0, -11.391, 0.0], [-10.967, 0.0, -4.549]], "the_16_nearest_atoms_from_the_guest_by_charge_Å": {"+1, not settled": [["Se", 0.98, 1.86, 1.39], ["Se", -1.99, -0.04, 1.56], ["Se", 0.98, -1.89, 1.38], ["Se", 2.44, 0.0, -0.85], ["Ge", -1.53, 1.65, -1.43], ["Ge", -1.43, -1.72, -1.48], ["Se", -2.02, -0.02, -3.22], ["Ge", 0.77, 3.77, -0.3], ["Ge", 0.73, -3.8, -0.29], ["Se", 1.17, -1.94, -3.4], ["Se", 1.21, 1.91, -3.42], ["Ge", -1.69, 1.94, 3.21], ["Ge", -1.63, -2.01, 3.26], ["Ge", 0.97, -0.06, 4.06], ["Ge", 3.56, -1.79, 1.69], ["Ge", 3.53, 1.83, 1.74]], "0, not settled": [["Se", -2.01, -0.01, 1.51], ["Se", 0.96, 1.92, 1.37], ["Se", 2.41, 0.0, -0.86], ["Se", 1.03, -1.94, 1.41], ["Ge", -1.43, 1.66, -1.46], ["Ge", -1.44, -1.68, -1.5], ["Ge", 0.75, -3.77, -0.28], ["Se", -2.07, 0.0, -3.27], ["Ge", 0.76, 3.78, -0.32], ["Se", 1.14, 1.93, -3.41], ["Se", 1.14, -1.92, -3.44], ["Ge", 0.93, -0.03, 4.01], ["Ge", -1.75, 1.96, 3.2], ["Ge", -1.74, -1.98, 3.25], ["Ge", 3.5, 1.87, 1.73], ["Ge", 3.56, -1.82, 1.73]]}}}, "notes": {"on all the methods": ["Charges from +3 to −1 were calculated, in a supercell of 48 atoms whose images lie 9.9 Å apart. There, at one mean-value k-point, away from Γ, VASP relaxed 19 defect structures with PBEsol, and then, with r²SCAN+rVV10, the best at each charge that the defect held. A relaxation stops, often at its first step in the second functional, once it is predicted to gain under 4 meV more in the first or 8 meV in the second (16 after its first step), and that gain is counted. One that runs out of steps may have up to 50 meV left. The size correction (after Kumagai and Oba) uses a static permittivity of 17 to 22 by axis.", "Only the nearest neighbours are listed, so longer bonds may be left out.", "Every value leaves out spin–orbit coupling, which in r²SCAN+rVV10 narrows the host's gap by 0.02 eV (2%).", "The host was relaxed with its symmetry kept. On a coarser k-mesh that both codes took, VASP's gap with the supercell's PAW files differs from our DFT code's in HSE06 by −0.004 eV (−0.3%), and in DD-RSH-CAM by +0.037 eV (+2.8%).", "DD-RSH-CAM's share of exact exchange comes from the electronic permittivity in r²SCAN, and wasn't made self-consistent. Fitted to the screening in the random-phase approximation on r²SCAN's bands, its inverse range is 1.23 Å⁻¹.", "The search can miss a lower structure. In the quickest 59 settled defects of a random sample, twelve further random starting structures at each charge that they held lowered the least energy at some Fermi level by over 0.1 eV in 8, in r²SCAN's first supercell, and by up to 1.3 eV (26% of that gap). This record's search had no such random structures.", "These energies are the first supercell's alone, at one k-point. ", "To scale any error here, 0.1 eV is 7.4% of this crystal's gap in HSE06. The tests and other runs of ours that the methods' notes cite mostly used earlier builds of the programs."], "on r²SCAN+rVV10": ["The band edges are HSE06's, by our DFT code, 1.4 eV apart, with the top placed by VASP. Aligned by the mean electrostatic potential, HSE06's valence-band top lies 0.15 eV below r²SCAN+rVV10's, and its conduction-band bottom 0.19 eV above r²SCAN+rVV10's, whose gap is 1.02 eV with the supercell's settings. Unless it is said below, a deep level stays put while those edges move, so its depth changes by that edge's shift.", "The defect's levels aren't settled, since at a charge of −1 a rearrangement reached the far half of the cell. Started from the same rearrangement, the perfect supercell gains nothing that matters in PBEsol, so the rearrangement is the defect's own, and reaches too far for this cell.", "The study goes on without counting those runs of the defect, so none of the numbers below is settled. That leaves no calculated state at a charge of −1, though one there may be stable. It may lie far lower, so any formation energy below may be far too high, and any charge beyond those that were calculated is a guess. As the Fermi level rises through the gap, the defect's charge goes from +1 to 0. (+1/0) lies 0.35 eV above the valence-band top and 1.00 eV below the conduction-band bottom. A missing state could only deepen the donor level.", "Formation energy, not settled: 2.01 eV with the Fermi level in mid-gap (1.65 eV at the valence-band top and 2.01 eV at the conduction-band bottom), under the conditions of growth that favour the defect most, with chemical potentials, counted from the elements at 0 K, of −1.55 eV for Rh and 0.00 eV for Ge, in equilibrium with elemental Ge, solid GeSe₂ from the Materials Project and solid Rh₂Ge₃Se₃ from the Materials Project. These energies put the crystal 12 meV per atom above its competing phases of other formulas, which is within the functional's error, so it is taken as level with them, which narrows the chemical potentials' range or fixes them.", "At a charge of +1 the defect can capture an electron from the conduction-band bottom, which frees 1.00 eV. Its luminescence isn't settled, since its levels aren't, so these numbers are only for information. The atoms then move, by 3.5 amu^½ Å in mass-weighted distance, and give 0.14 eV to phonons, so the emission peaks at 0.86 eV. Of that relaxation, 0.04 eV is the correction for the cell's size, mostly for the ions' polarisation beyond it. The motion and its forces are only those within the cell. By the forces that set off that motion, the phonons' mean energy is 18 meV, and so the Huang–Rhys factor is 7.9. That makes the band 0.12 eV wide at half its height in the cold, and 0.21 eV at 300 K. The two states' parabolas cross 1.3 eV up, which is the classical barrier to capture without light. Any error in HSE06's gap passes into these energies.", "At a charge of +3 and −1 at least one starting structure didn't settle, or moved atoms too far out for this cell, and is left out. Where Rh has a partly filled d or f shell, its levels are less sure, since r²SCAN misplaces such a shell.", "These further numbers aren't settled. A state at a charge of −1 isn't counted, since a rearrangement reached the far half of the cell. If it is counted, then by r²SCAN+rVV10's own states, at +1, 0 and −1, (0/−1) lies 0.52 eV above the valence-band top. The formation energy in mid-gap is then 1.85 eV, under the conditions of growth that favour the defect most.", "The chemical potentials rest on energies at 0 K in r²SCAN+rVV10, by our DFT code, of the elements, the host and any competing phases, each relaxed within its symmetry and searched for lower magnetic states in small cells. Those phases were picked from lists of known and predicted crystals by earlier calculations and learned potentials' estimates, so one may have been missed. Unmeasured cells that seem to be only the host with a little of the guest weren't counted."], "on HSE06": ["The defect's levels aren't settled, since at a charge of −1 a rearrangement reached the far half of the cell. Started from the same rearrangement, the perfect supercell gains nothing that matters in PBEsol, so the rearrangement is the defect's own, and reaches too far for this cell. The study goes on without counting those runs of the defect, so none of the numbers below is settled. That leaves no calculated state at a charge of −1, though one there may be stable. It may lie far lower, so any formation energy below may be far too high, and any charge beyond those that were calculated is a guess.", "Our DFT code then relaxed the perfect cell and three of the defect's structures in HSE06, on the same lattice but without dispersion forces. The perfect cell's atoms moved by up to 0.01 Å, which gained 0.01 eV, and the defect's structures were given the same moves beforehand. The valence-band top and the gap of 1.37 eV are HSE06's by our DFT code for the crystal's own cell, whose atoms were relaxed likewise, but on a k-mesh and with its symmetry kept. That widened the gap by 0.01 eV.", "At each structure's end our DFT code searched for a lower electronic state, with the net spin free. The atoms were held in that search, so it can miss a state that is lower only once they have moved. For the states that count it found none more than 0.03 eV lower.", "As the Fermi level rises through the gap, the defect's charge goes from +1 to 0. (+1/0) lies 0.36 eV above the valence-band top and 1.01 eV below the conduction-band bottom.", "Counting from the valence-band top, the study from r²SCAN+rVV10's energies, in HSE06's gap of 1.36 eV on r²SCAN's structure, has (+1/0) at 0.35 eV.", "The defect's own relaxation in HSE06 gained 0.04 eV at +1 and 0.04 eV at 0.", "At a charge of +1 the defect can capture an electron from the conduction-band bottom, which frees 1.01 eV. Its luminescence isn't settled, since its levels aren't, so these numbers are only for information. The atoms then move, by 3.7 amu^½ Å in mass-weighted distance, and give 0.19 eV to phonons, so the emission peaks at 0.81 eV. Of that relaxation, 0.04 eV is the correction for the cell's size, mostly for the ions' polarisation beyond it. The motion and its forces are only those within the cell. By the forces that set off that motion, the phonons' mean energy is 20 meV, and so the Huang–Rhys factor is 9.5. That makes the band 0.15 eV wide at half its height in the cold, and 0.24 eV at 300 K. The two states' parabolas cross 0.86 eV up, which is the classical barrier to capture without light. Any error in HSE06's gap passes into these energies.", "At a charge of +3 and −1 at least one starting structure didn't settle, or moved atoms too far out for this cell, and is left out. Where Rh has a partly filled d or f shell, its levels are less sure, since its starting structures and spins come from semilocal functionals, and a hybrid too can misplace such a shell.", "These further numbers aren't settled. A state at a charge of −1 isn't counted, since a rearrangement reached the far half of the cell before the hybrid's own relaxation. If it is counted, then by HSE06's own states, at +1, 0 and −1, (0/−1) lies 0.64 eV above the valence-band top."], "on DD-RSH-CAM": ["The defect's levels aren't settled, since at a charge of −1 a rearrangement reached the far half of the cell. Started from the same rearrangement, the perfect supercell gains nothing that matters in PBEsol, so the rearrangement is the defect's own, and reaches too far for this cell. The study goes on without counting those runs of the defect, so none of the numbers below is settled. That leaves no calculated state at a charge of −1, though one there may be stable. It may lie far lower, so any formation energy below may be far too high, and any charge beyond those that were calculated is a guess.", "Our DFT code then relaxed the perfect cell and three of the defect's structures in DD-RSH-CAM, on the same lattice but without dispersion forces. The perfect cell's atoms moved by up to 0.01 Å, which gained 0.01 eV, and the defect's structures were given the same moves beforehand. The valence-band top and the gap of 1.31 eV are DD-RSH-CAM's by our DFT code for the crystal's own cell, whose atoms were relaxed likewise, but on a k-mesh and with its symmetry kept. That hardly changed the gap. DD-RSH-CAM's share of exact exchange falls from 100% at short range to 8% at long range, which is the inverse of the crystal's electronic permittivity, and is half way between at 0.4 Å.", "At each structure's end our DFT code searched for a lower electronic state, with the net spin free. The atoms were held in that search, so it can miss a state that is lower only once they have moved. For the states that count it found none more than 0.03 eV lower.", "As the Fermi level rises through the gap, the defect's charge goes from +1 to 0. (+1/0) lies 0.26 eV above the valence-band top and 1.05 eV below the conduction-band bottom.", "Counting from the valence-band top, the study from r²SCAN+rVV10's energies, in HSE06's gap of 1.4 eV, has (+1/0) at 0.35 eV. That puts (+1/0) 1.00 eV below HSE06's conduction-band bottom.", "At a charge of 0, with one unpaired electron and 65% of the atoms' spin on one Rh, it has 4 Se at 2.50 to 2.60 Å and 2 Ge at 2.79 Å, where Ge had 3 Se at 2.56 Å, and lies 0.9 Å off the site, and one Se atom has moved 1.0 Å towards the defect's site.", "The defect's own relaxation in DD-RSH-CAM gained 0.04 eV at +1 and 0.06 eV at 0.", "At a charge of +1 the defect can capture an electron from the conduction-band bottom, which frees 1.05 eV. Its luminescence isn't settled, since its levels aren't, so these numbers are only for information. The atoms then move, by 3.9 amu^½ Å in mass-weighted distance, and give 0.21 eV to phonons, so the emission peaks at 0.83 eV. Of that relaxation, 0.04 eV is the correction for the cell's size, mostly for the ions' polarisation beyond it. The motion and its forces are only those within the cell. By the forces that set off that motion, the phonons' mean energy is 19 meV, and so the Huang–Rhys factor is 11. That makes the band 0.15 eV wide at half its height in the cold, and 0.25 eV at 300 K. The two states' parabolas cross 0.81 eV up, which is the classical barrier to capture without light. Any error in DD-RSH-CAM's gap passes into these energies.", "At a charge of +3 and −1 at least one starting structure didn't settle, or moved atoms too far out for this cell, and is left out. Where Rh has a partly filled d or f shell, its levels are less sure, since its starting structures and spins come from semilocal functionals, and a hybrid too can misplace such a shell.", "These further numbers aren't settled. A state at a charge of −1 isn't counted, since a rearrangement reached the far half of the cell before the hybrid's own relaxation. If it is counted, then by DD-RSH-CAM's own states, at +1, 0 and −1, (0/−1) lies 0.55 eV below the conduction-band bottom."]}, "run_times": ["HSE06 single point, with a search for lower states, in our DFT code, 2 runs (48 atoms): 262 to 456 s each on 8 vCPUs (AMD EPYC, Intel Xeon).", "HSE06 relaxation, with a search for lower states, in our DFT code, 4 runs (48 atoms): 280 to 477 s each on 8 vCPUs (AMD EPYC, Intel Xeon).", "HSE06 band edges of the host in our DFT code, 2 runs (8 atoms): 19 to 24 s each on 16 vCPUs (Intel Xeon).", "HSE06 relaxation of the host's own cell in our DFT code (8 atoms): 38 s on 8 vCPUs (Intel Xeon).", "DD-RSH-CAM single point, with a search for lower states, in our DFT code, 2 runs (48 atoms): 452 to 488 s each on 8 vCPUs (AMD EPYC, Intel Xeon).", "DD-RSH-CAM relaxation, with a search for lower states, in our DFT code, 4 runs (48 atoms): 173 to 819 s each on 8 vCPUs (AMD EPYC).", "DD-RSH-CAM band edges of the host in our DFT code, 2 runs (8 atoms): 24 to 37 s each on 16 vCPUs (Intel Xeon).", "DD-RSH-CAM relaxation of the host's own cell in our DFT code (8 atoms): 96 s on 8 vCPUs (Intel Xeon)."]}